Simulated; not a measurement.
{"formula": "BaLaCuO2(BO3)", "space_group": "P4bm", "property": "surface energy and band edges", "of": {"face": "(0 0 1)", "terminations": ["Cu, with 2 O at 0.14 Å beneath it as cut", "Ba, with O at 0.38 Å beneath it as cut"]}, "method": {"name": "r²SCAN on a slab", "program": "dft"}, "notes": ["The cut breaks 25.8 Ba–O (2.91 Å) and 6.5 Cu–O (2.38 Å) bonds per nm², for the two new faces together.", "The slab's two sides differ, so its energy and stress are their means, and any pair of numbers is in the order of the terminations.", "The slab is bare and stoichiometric. A learned potential (PET-OMat) chose its cut.", "The remaining notes are on the crystal's structure and ground state.", "r²SCAN can choose the wrong magnetic order, or give one to a crystal that really has none."], "caution": "Some of these results are doubtful; see the notes after them.", "values": {"mean_surface_energy_J_per_m2": null, "ionisation_energy_eV": null, "electron_affinity_eV": null}, "structure": {"cell": {"a": 5.564, "c": 7.543}, "sites": [["Ba", "2a", 0, 0, 0], ["La", "2a", 0, 0, 0.4951], ["Cu", "2b", 0.5, 0, 0.2656], ["B", "2b", 0.5, 0, 0.7666], ["O", "2b", 0.5, 0, 0.9502], ["O", "4c", 0.1541, 0.6541, 0.6791], ["O", "4c", 0.2519, 0.7519, 0.284]], "relaxed_in": "r²SCAN", "starting_structure": "a measured one from the Crystallography Open Database", "slab": {"atoms": 54, "thickness_A": 22.6, "surface_cell": {"a": 5.56, "b": 5.56, "gamma": 90.0}}}, "ground_state": {"method": "r²SCAN", "program": "dft", "energy_above_hull_meV_per_atom": 0, "magnetic_order": "antiferromagnetic"}, "notes_on_the_results": {"notes": ["As cut, the slab seems to have an electric field inside, from a polar cut or from charge that passes between its sides, and it wasn't relaxed. Another termination of this face needn't have one. Such a field tilts a slab's levels, and makes its energy depend on its thickness. So its figures are unreliable, and none is given as a value.", "The remaining notes are on the crystal's structure and ground state.", "Without a U, the gap in r²SCAN of a compound with moments on an open d shell can be several times too narrow."], "on_the_method": {"known_error": "None applies, since it gives no value."}}, "run_times": {"this_property": ["The learned potential PET-OMat, first guess at the structure, which DFT may not use (18 atoms): 11 s on 4 vCPUs (Intel Xeon).", "The learned potential PET-OMat, screening and relaxations of candidate slabs, 4 runs (at most 96 atoms): from 85 s (1 face) to 4.3 min (12 faces) on 16 vCPUs, summing to 9.8 min.", "r²SCAN single point, 24 runs (spin-polarised): from 25 s (18 atoms, 180 k-points) to 17 min (108 atoms, 40 k-points, cell with vacuum) on 16 vCPUs (AMD EPYC), summing to 1.8 h.", "r²SCAN single point, 2 runs (spin-polarised, cell with vacuum): 11 min (108 atoms, 40 k-points) and 13 min (90 atoms, 60 k-points) on 32 vCPUs (AMD EPYC).", "r²SCAN relaxation in a fixed cell, 9 runs (spin-polarised, cell with vacuum): from 86 s (36 atoms, 12 k-points, 7 steps) to 15 min (108 atoms, 21 k-points, 7 steps) on 16 vCPUs (AMD EPYC), summing to 49 min.", "HSE06 single point with band energies (18 atoms, 32 k-points, bands at 1 k-point, spin-polarised): 70 s on 16 vCPUs (AMD EPYC).", "r²SCAN single point with band energies, 2 runs (18 atoms, bands at 1 k-point, spin-polarised): 18 s (32 k-points) and 27 s (72 k-points) on 4 vCPUs (AMD EPYC).", "r²SCAN single point with band energies, 2 runs (spin-polarised, cell with vacuum): 3.3 min (54 atoms, 24 k-points, bands at 29 k-points) and 17 min (90 atoms, 60 k-points, bands at 22 k-points) on 16 vCPUs (AMD EPYC).", "HSE06 single point, unfinished (72 atoms, 8 k-points, spin-polarised, cell with vacuum): 5.0 h on 32 vCPUs (AMD EPYC).", "HSE06 single point, unfinished (54 atoms, 12 k-points, spin-polarised, cell with vacuum): 10 h on 16 vCPUs (AMD EPYC).", "HSE06 single point (36 atoms, 9 k-points, spin-polarised, cell with vacuum): 35 min on 16 vCPUs (AMD EPYC).", "Together these used 393 vCPU-hours.", "These runs were for 6 cuts of its faces together."]}}